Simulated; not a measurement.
{"formula": "Nb2NiSe2S4", "space_group": "C2/m", "property": "orbital make-up of the electronic states", "method": {"name": "r²SCAN+rVV10, with Löwdin's projections of the states", "program": "our DFT code", "known_error": "In our tests on 61 crystals, our DFT code and VASP agreed within 0.05 eV on a centre and 1 point on a share nine times in ten, but another choice of orbitals often changes a share by 10 to 60% of itself, and typically moves a centre by 0.1 eV, or by 0.3 for an early metal's d and 0.7 for a metal's p."}, "notes": ["Our DFT code projects the states on free atoms' orbitals, made orthogonal by Löwdin's method, and our own script averages over energy, so counts and shares are approximate.", "A shell's centre is the mean energy of the middle 80% of its filled states, over all its element's atoms, and its marks are the means around their 10% and 90% points. Its count includes its share of the bonds, so a formally empty shell has one too.", "Energies are from the Fermi level, and states are counted down to −12 eV, or −17 for Nb 4d, Se 4p and S 3p. A shell may have gaps between its marks, so its centre is a mean and needn't be a level. Weight in a distant band can pull a mark far out, and the centre too.", "Densities of states are of both spins, and are converged to about 5%, except beside narrow peaks and in dips. Those at the Fermi level are averaged over about 0.1 eV, so beside a steep edge they take in its tail.", "The rest of the states lies in shells that aren't named, such as most elements' outer s, or in no orbital, as between the atoms. Most metals' empty p shells aren't projected on, so their neighbours' counts and shares take in part of that weight.", "These states are calculated without spin–orbit coupling, which would split Se 4p."], "values": {"filled_shells": {"Ni 3d": {"electrons_per_atom": 8.7, "centre_eV": -2.16, "lower_mark_eV": -4.5, "upper_mark_eV": -1.0}, "Nb 4d": {"electrons_per_atom": 4.0, "centre_eV": null, "lower_mark_eV": null, "upper_mark_eV": -1.0}, "Se 4p": {"electrons_per_atom": 4.3, "centre_eV": -2.86, "lower_mark_eV": -5.3, "upper_mark_eV": -0.8}, "S 3p": {"electrons_per_atom": 4.4, "centre_eV": -3.52, "lower_mark_eV": -5.6, "upper_mark_eV": -1.3}}, "states_at_the_fermi_level_per_eV_per_atom": 0.15, "mean_states_per_eV_per_atom_in_ranges_from_the_fermi_level": {"−1.5 to 0 eV": 0.69, "−0.3 to 0 eV": 0.22, "0 to 0.3 eV": 0.14, "0 to 1.5 eV": 0.33}, "shares_at_the_fermi_level_percent": {"Nb 4d": 53, "S 3p": 16, "Se 4p": 14, "Ni 3d": 9, "the rest": 8}, "states_at_the_fermi_level_per_eV_per_atom_of_its_element": {"Ni 3d": 0.13, "Nb 4d": 0.37, "Se 4p": 0.095, "S 3p": 0.056}}, "structure": {"cell": {"a": 12.154, "b": 3.301, "c": 9.996, "beta": 117.13}, "sites": [["Ni", "2a", 0, 0, 0], ["Nb", "4i", 0.3268, 0, 0.7221], ["Se", "4i", 0.3461, 0, 0.4598], ["S", "4i", 0.0048, 0, 0.2227], ["S", "4i", 0.2021, 0, 0.1134]], "relaxed_in": "r²SCAN+rVV10", "starting_structure": "a calculated one from the Open Quantum Materials Database"}, "ground_state": {"method": "r²SCAN+rVV10", "program": "our DFT code", "energy_above_hull_meV_per_atom": 35, "magnetic_order": "none"}, "notes_on_the_results": {"notes": ["Part of Nb 4d lies far down, among the s bands, which pull its lower mark down to −9.9 eV, and can pull its centre too, which comes out at −3.57 eV, so neither is given as a value.", "Within 1.5 eV of the Fermi level the density of states, per eV and atom and averaged over about 0.1 eV, is highest (1.49) at −1.30 eV. It stays above half of that from −2.33 to −0.98 eV, which reaches beyond those 1.5 eV. Within 1.5 eV of the Fermi level it is lowest (0.13) at +0.30 eV."]}, "run_times": {"this_property": ["Our DFT code, r²SCAN+rVV10 single point with density of states (9 atoms, 11×11×11 k-mesh, 21×21×21 k-mesh for the density of states): 2.2 min on 16 vCPUs (AMD EPYC)."]}}